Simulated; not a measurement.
{"formula": "Ag2(NH3)4SO4", "space_group": "P-42_1c", "property": "effective masses", "method": {"name": "r²SCAN+rVV10 without spin–orbit coupling or phonons, as the bare bands' conductivity masses, averaged over each edge's carriers at 300 K", "program": "The DFT code and BoltzTraP2 26.3.1", "known_error": "In our tests against HSE06 with spin–orbit coupling, r²SCAN's mean masses were 8% off for the electrons of 12 semiconductors and 13% off for the holes of nine, which were mostly too light."}, "notes": ["A carrier's mass is the harmonic mean over directions.", "The distance to the next band is the least at one k-point, among the states within 0.1 eV of the edge.", "The remaining notes are on the crystal's structure and ground state.", "r²SCAN+rVV10 puts Cu's and Ag's filled d levels too high, so such a compound's gap is typically 0.6 to 1.1 eV too narrow, and can close."], "values": {"electron_mass_mₑ": 0.86, "electron_masses_by_direction_mₑ": {"in the ab plane": 0.81, "along c": 0.99}, "electron_density_of_states_mass_mₑ": 0.85, "effective_density_of_conduction_states_at_300_K_per_cm3": 2e+19, "conduction_bottom_at": "Γ", "distance_to_the_next_conduction_band_eV": 0.88, "hole_mass_mₑ": 1.3, "hole_masses_by_direction_mₑ": {"in the ab plane": 8.6, "along c": 0.47}, "hole_density_of_states_mass_mₑ": 3.3, "effective_density_of_valence_states_at_300_K_per_cm3": 1.5e+20, "valence_top_at": "Γ", "distance_to_the_next_valence_band_eV": 0.0}, "structure": {"cell": {"a": 8.359, "c": 6.253}, "sites": [["Ag", "4d", 0, 0.5, 0.0097], ["O", "8e", 0.0595, 0.1327, 0.1361], ["N", "8e", 0.1129, 0.7256, 0.4924], ["H", "8e", 0.0659, 0.7869, 0.3653], ["H", "8e", 0.1021, 0.7952, 0.626], ["H", "8e", 0.2322, 0.7072, 0.4645], ["S", "2a", 0, 0, 0]], "relaxed_in": "r²SCAN+rVV10", "starting_structure": "a measured one from the Crystallography Open Database"}, "ground_state": {"method": "r²SCAN+rVV10", "program": "dft", "energy_above_hull_meV_per_atom": 43, "magnetic_order": "none"}, "run_times": {"this_property": ["r²SCAN+rVV10 single point with band energies, 5 runs (46 atoms, 24 k-points): from 16 s (bands at 24 k-points) to 68 s (bands at 320 k-points) on 16 vCPUs (AMD EPYC), summing to 3.8 min.", "BoltzTraP2, band interpolation and Boltzmann transport (46 atoms, 3 bands, 328 irreducible k-points): 3 s on 4 vCPUs (Intel Xeon).", "Together these used 62 vCPU-minutes."]}}